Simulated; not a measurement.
{"formula": "Sr2P", "space_group": "Cmce", "property": "Bader charges", "method": {"name": "r²SCAN+rVV10, with Bader's analysis of the density", "program": "our DFT code", "known_error": "In our tests on over 100 crystals, our DFT code's and VASP's mean charges of an element differed by 0.01 e in the median, and by about 0.3 e at most, in perchlorates, where our DFT code's match a calculation with all the electrons."}, "notes": ["A Bader charge is not an oxidation state: in a salt it's usually smaller, and in an alloy it also counts how the atoms share the space.", "Our own script averages the atoms' charges, and gives any maximum of the density on a bond between two like atoms of a non-metal or metalloid to those atoms.", "Electrons between the atoms, as in an electride, count as an atom's unless the density has a maximum there."], "caution": "The crystal's structure or ground state is in some doubt; see the notes after the results.", "values": {"mean_charges_e": {"Sr": 1.07, "P": -2.15}, "mean_basin_volumes_Å3": {"Sr": 39.5, "P": 48.4}}, "structure": {"cell": {"a": 4.455, "b": 7.658, "c": 14.941}, "sites": [["Sr", "8f", 0, 0.166, 0.3954], ["P", "4a", 0, 0, 0]], "relaxed_in": "r²SCAN+rVV10", "starting_structure": "a calculated one from the Alexandria database"}, "ground_state": {"method": "r²SCAN+rVV10", "program": "our DFT code", "energy_above_hull_meV_per_atom": 79, "magnetic_order": "none"}, "notes_on_the_results": {"notes": ["The remaining notes are on the crystal's structure and ground state.", "Another structure of this formula, one from OQMD in space group R-3m, lies 10 meV per atom below the crystal."]}, "run_times": {"this_property": ["Our DFT code, r²SCAN+rVV10 single point with Bader charges (6 atoms, 432 k-points): 31 s on 4 vCPUs (AMD EPYC)."]}}